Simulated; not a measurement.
{"guest": "As", "face": "MnP-type RhSi(011)", "about": "As in place of Si, from the face inwards. That bears on whether it gathers at the face of a growing film of RhSi, or is buried in it. The face was cut from the crystal with a = 5.57, b = 3.11, c = 6.39 Å, with Si outermost.", "method": "Plane-wave PAW DFT in VASP 6.6.1, with its usual datasets at 450 eV. rev-vdW-DF2 made the structures, from the proposals of the learned potential PET-MAD. RPBE, BEEF-vdW and r²SCAN+rVV10 are single points on those, with all lengths scaled to each one's own lattice. The face is an ideal one, in a small cell with no other defect, and energies are electronic unless they say otherwise. The slab is Rh32Si32, 9.8 Å thick with its lowest 20 atoms held, in a cell of 0.79 nm² by 23.6 Å. Its k-mesh is 3×3 for structures and 4×4 shifted for energies, which are extrapolated from a Gaussian smearing of 0.2 eV, and have a dipole correction. The slab's runs have no spin, and each state was tested for a magnet from one start in rev-vdW-DF2. Against rev-vdW-DF2's, lengths are +0.8% in RPBE, +0.5% in BEEF-vdW, -0.5% in r²SCAN+rVV10. The guest is counted from AsH3 less 3/2 H2, in the gas, and the atom that it replaces from solid Si, which needn't be in equilibrium with this compound.", "search": "One Si atom was replaced in each of 4 of its planes. At each site, PET-MAD relaxed 32 starts up to 1.5 Å off the site, and DFT the lowest one or two that stayed within 2.4 Å of it and left the other atoms on theirs. Any structure in which whole planes of the film had slid was set aside, even if lower, since these values are for the unfaulted film. The guest may be lower between the atoms, on top of the face, or where a neighbour has filled the site, none of which is sought here, and nor is any barrier.", "known_errors": ["Our check against measurements, mostly quoted ones, had only lone atoms in pure metals, with no halogen and only two on a lattice site. It added the interstitials' zero-point energies. For the deepest H's energy against the enthalpy of solution in the bulk, in 14 cases (H), rev-vdW-DF2 was off by a mean 0.11 eV (24% of their mean size), and by 21% in the changes between them, which met our mark. The first figure is 42% in RPBE, 52% in BEEF-vdW and 23% in r²SCAN+rVV10. For the face's state against the deepest, beside the enthalpy of segregation, in 15 cases (C, S, Si and H), rev-vdW-DF2 was off by a mean 0.29 eV (23% of their mean size), and by 56% in the changes between them, which missed our mark. The first figure is 25% in RPBE, 25% in BEEF-vdW and 30% in r²SCAN+rVV10. Those on a lattice site were off by 0.70 eV (50%) and 0.75 eV (79%), against measurements that we had marked beforehand as weak.", "In random samples, the differences between a case's states and tops moved by a mean 0.01 eV (1% of their mean size) and at most 0.10 eV, in 174 cases, with two more k-points each way in rev-vdW-DF2. Lone atoms' formation energies then moved by a mean 0.01 eV (1% of their mean size) and at most 0.14 eV, in 171 cases. The Bader charges' grid wasn't tested.", "Our DFT code, a second code with its own datasets, differed on the energies between states and tops by a mean 0.02 eV (1% of their mean size) and at most 0.14 eV, in 122 cases, and in r²SCAN+rVV10 by a mean 0.02 eV (1% of their mean size) and at most 0.15 eV, in 122 cases. It didn't repeat the formation energies.", "On lattice sites, a larger slab moved those differences in rev-vdW-DF2 by a mean 0.11 eV (13% of their mean size) and at most 0.53 eV, in 18 cases, and the formation energies by a mean 0.09 eV (5% of their mean size) and at most 0.59 eV, in 20 cases.", "Between the atoms, a larger slab moved those differences in rev-vdW-DF2 by a mean 0.08 eV (4% of their mean size) and at most 0.37 eV, in 9 cases, and the formation energies by a mean 0.05 eV (4% of their mean size) and at most 0.20 eV, in 9 cases.", "With three times the starts, on the same potential, 1 of 119 states and 1 of 15 tops were new or over 0.05 eV lower."], "sites": [{"site_under_the_outermost_atoms_Å": 0.0, "the_guest_lies": "in the site", "formation_energy_eV": {"rev-vdW-DF2": -0.83, "RPBE": -0.37, "BEEF-vdW": -0.77, "r²SCAN+rVV10": -0.69, "range": "0.46 eV, 69% of their mean size", "signs": "agree"}, "energy_over_that_at_4.2_Å_eV": {"rev-vdW-DF2": -0.73, "RPBE": -0.77, "BEEF-vdW": -0.81, "r²SCAN+rVV10": -0.76, "range": "0.08 eV, 10% of their mean size", "signs": "agree"}, "in_rev-vdW-DF2": {"move_off_the_site_Å": 0.44, "height_over_the_clean_face's_outermost_atoms_Å": 0.44, "nearest_neighbours_Å": {"Rh": [2.54, 2.54, 2.58, 2.59], "Si": [2.68]}, "bader_charge_e": 0.04, "largest_move_of_a_film_atom_Å": 0.09, "it_and_its_neighbours_Å": "As 0.00 0.00 0.44; Rh -2.27 0.50 -0.58; Rh 2.28 0.52 -0.57; Rh 1.07 -2.00 -0.81; Rh -0.12 2.27 -0.80; Si -1.25 -1.56 -1.35"}}, {"site_under_the_outermost_atoms_Å": 1.4, "the_guest_lies": "in the site", "formation_energy_eV": {"rev-vdW-DF2": -0.26, "RPBE": 0.24, "BEEF-vdW": -0.13, "r²SCAN+rVV10": -0.11, "range": "0.50 eV, 270% of their mean size", "signs": "differ"}, "energy_over_that_at_4.2_Å_eV": {"rev-vdW-DF2": -0.17, "RPBE": -0.16, "BEEF-vdW": -0.17, "r²SCAN+rVV10": -0.18, "range": "0.02 eV, 12% of their mean size", "signs": "agree"}, "in_rev-vdW-DF2": {"move_off_the_site_Å": 0.12, "height_over_the_clean_face's_outermost_atoms_Å": -1.35, "nearest_neighbours_Å": {"Rh": [2.44, 2.45, 2.48, 2.51, 2.51, 2.62], "Si": [2.59, 2.91]}, "bader_charge_e": 0.06, "largest_move_of_a_film_atom_Å": 0.2, "it_and_its_neighbours_Å": "As 0.00 0.00 -1.35; Rh -2.31 -0.47 -0.71; Rh 0.13 -2.27 -0.43; Rh 2.35 -0.35 -0.62; Rh -0.99 2.14 -0.50; Rh 1.03 0.58 -3.56; Si 1.30 1.71 0.10; Rh -1.11 -1.29 -3.34; Si 0.08 2.65 -2.55"}}, {"site_under_the_outermost_atoms_Å": 2.6, "the_guest_lies": "in the site", "formation_energy_eV": {"rev-vdW-DF2": 0.07, "RPBE": 0.57, "BEEF-vdW": 0.21, "r²SCAN+rVV10": 0.26, "range": "0.50 eV, 180% of their mean size", "signs": "agree"}, "energy_over_that_at_4.2_Å_eV": {"rev-vdW-DF2": 0.17, "RPBE": 0.17, "BEEF-vdW": 0.16, "r²SCAN+rVV10": 0.18, "range": "0.02 eV, 12% of their mean size", "signs": "agree"}, "in_rev-vdW-DF2": {"move_off_the_site_Å": 0.06, "height_over_the_clean_face's_outermost_atoms_Å": -2.49, "nearest_neighbours_Å": {"Rh": [2.42, 2.48, 2.48, 2.5, 2.52, 2.54], "Si": [2.74, 2.9]}, "bader_charge_e": 0.23, "largest_move_of_a_film_atom_Å": 0.19, "it_and_its_neighbours_Å": "As 0.00 0.00 -2.49; Rh 0.29 1.13 -0.37; Rh -0.99 2.11 -3.34; Rh 0.11 -2.35 -3.29; Rh -0.98 -1.37 -0.63; Rh 2.27 -0.48 -3.49; Rh -2.27 -0.43 -3.53; Si 1.30 1.65 -4.25; Si 2.55 0.72 -1.31"}}, {"site_under_the_outermost_atoms_Å": 4.2, "the_guest_lies": "in the site", "formation_energy_eV": {"rev-vdW-DF2": -0.1, "RPBE": 0.4, "BEEF-vdW": 0.04, "r²SCAN+rVV10": 0.08, "range": "0.50 eV, 323% of their mean size", "signs": "differ"}, "in_rev-vdW-DF2": {"move_off_the_site_Å": 0.11, "height_over_the_clean_face's_outermost_atoms_Å": -4.21, "nearest_neighbours_Å": {"Rh": [2.45, 2.46, 2.48, 2.51, 2.52, 2.56], "Si": [2.73, 2.77]}, "bader_charge_e": 0.14, "largest_move_of_a_film_atom_Å": 0.17, "it_and_its_neighbours_Å": "As 0.00 0.00 -4.21; Rh -0.17 -1.19 -6.35; Rh 0.99 -2.10 -3.40; Rh -0.12 2.37 -3.47; Rh -2.27 0.49 -3.27; Rh 2.28 0.46 -3.24; Rh 1.13 1.33 -6.09; Si -1.31 -1.64 -2.46; Si -2.42 -0.76 -5.33"}}], "run_times": ["rev-vdW-DF2 single points on a crystal at several volumes in VASP, 2 runs (2 to 8 atoms): 395 to 872 s each on 16 vCPUs (AMD EPYC).", "RPBE single points on a crystal at several volumes in VASP, 2 runs (2 to 8 atoms): 23 to 295 s each on 16 vCPUs (AMD EPYC).", "BEEF-vdW single points on a crystal at several volumes in VASP, 2 runs (2 to 8 atoms): 395 to 846 s each on 16 vCPUs (AMD EPYC).", "r²SCAN+rVV10 single points on a crystal at several volumes in VASP, 2 runs (2 to 8 atoms): 367 to 819 s each on 16 vCPUs (AMD EPYC).", "a search with the learned potential PET-MAD, 5 runs (64 atoms): 43 to 68 s each on 16 vCPUs (AMD EPYC, Intel Xeon).", "rev-vdW-DF2 relaxation of a slab in VASP, with the learned potential PET-MAD choosing the steps, 7 runs (64 atoms): 913 to 1,808 s each on 16 vCPUs (AMD EPYC, Intel Xeon).", "rev-vdW-DF2 single point on a slab in VASP, with Bader's charges by critic2, 5 runs (64 atoms): 755 to 1,091 s each on 16 vCPUs (AMD EPYC, Intel Xeon).", "RPBE, BEEF-vdW and r²SCAN+rVV10 single points on a slab in VASP, 5 runs (64 atoms): 1,738 to 4,537 s each on 16 vCPUs (AMD EPYC).", "rev-vdW-DF2 test for spin in VASP, 5 runs (64 atoms): 1,407 to 10,702 s each on 16 vCPUs (AMD EPYC, Intel Xeon).", "rev-vdW-DF2 relaxation of a molecule, and its single points in four functionals, in VASP, 2 runs (2 to 4 atoms): 132 to 254 s each on 16 vCPUs (AMD EPYC)."]}